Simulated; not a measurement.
{"formula": "Y3InN", "space_group": "P6_3/mmc", "property": "magnetic ground state among collinear orders", "method": {"name": "r²SCAN", "program": "dft", "known_error": "On metals with no moment on V to Ni or in an f shell in our tests, it told rightly whether a magnet has a net moment or is an antiferromagnet in 4 of 7, gave moments to 7 of 18 that have no magnetic order, and made weak magnets' moments several times too large. Its competing phases and elements may have used any of our builds. Put on one zero, their energies agreed within 0.13 meV per atom in nine of ten, but about one magnetic run in fifty ended in another state."}, "notes": ["The moments are spins alone, and a site's is that within a sphere whose radius is about 0.4 of its atom's shortest bond.", "The polarisation is averaged over about 0.1 eV.", "r²SCAN can give a metal moments that are too large, or that the real one lacks, and can choose the wrong order."], "caution": "Some of these results are doubtful; see the notes after them.", "structure": {"cell": {"a": 6.754, "c": 5.822}, "sites": [["Y", "6h", 0.8383, 0.6766, 0.25], ["In", "2c", "1/3", "2/3", 0.25], ["N", "2a", 0, 0, 0]], "relaxed_in": "r²SCAN", "starting_structure": "a calculated one from the Alexandria database"}, "values": {"magnetic_order": "ferromagnetic", "kind_of_order_is_decided_in_this_method": false, "net_moment_μB_per_formula_unit": 0.98, "magnetisation_T": 0.1, "site_moments_μB": {"Y": 0.1, "In": -0.06}, "spin_polarisation_at_fermi_level_percent": 75, "list_of_orders": [{"order": "parallel spins", "energy_meV_per_magnetic_atom": 0}, {"order": "no moments", "energy_meV_per_magnetic_atom": 38}]}, "ground_state": {"method": "r²SCAN", "program": "dft", "energy_above_hull_meV_per_atom": 77}, "notes_on_the_results": {"notes": ["By their coarse meshes of k-points, the list's energies can be several meV off.", "The crystal lies 77 meV per atom above another structure of this formula, one built by analogy with a form of Dy₃InN, in space group Pm-3m.", "The magnetic order is undecided, since a rougher run with opposed spins, which are slight within the atomic spheres, ended near or below parallel spins and wasn't followed up. The values are for the lowest of the other states. The pairs that N bridges at over 140° are Y–N–Y at 4.77 Å (180°).", "No state is clearly lower than this one, of those found from seven collinear starts. The list's distances and energies, per Y, are from rougher runs with fewer k-points, on the structure relaxed from parallel spins. With the two compared states relaxed and with the full k-points, the best other state lies 35 meV per Y higher. One rougher run, whose opposed spins are slight within the atomic spheres, ended 0.9 meV per Y below parallel spins, and isn't counted among the other states. So parallel spins may lead by less or not at all."]}}